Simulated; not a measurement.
{"formula": "SnGe3S4", "space_group": "Pm", "property": "piezoelectric response", "method": {"name": "r²SCAN+rVV10, from the Berry phases and stresses of strained cells, the Born charges and the vibrations at Γ, at 0 K, with the response to a field in r²SCAN", "program": "dft", "known_error": "In our tests of r²SCAN on three crystals like wurtzite, d₃₃ was 2 to 20% from the measured one, and a soft crystal's coefficients, or those whose electrons' and atoms' parts largely cancel, can be much further off."}, "notes": ["The coefficients are the independent ones of one domain, in Voigt's notation, with x along a and y in the plane of a and b. e is for a held strain, and d for a free crystal. Both change sign in the inverted crystal.", "The values leave out spin–orbit coupling.", "The remaining notes are on the crystal's structure and ground state.", "The gap in r²SCAN+rVV10 is typically 20 to 30% too narrow, by our tests."], "structure": {"cell": {"a": 4.435, "b": 3.693, "c": 10.702, "beta": 90.09}, "sites": [["Sn", "1a", 0, 0, 0], ["Ge", "1a", 0.2444, 0, 0.5053], ["Ge", "1b", 0.5161, 0.5, 0.2643], ["Ge", "1b", 0.7485, 0.5, 0.7528], ["S", "1a", 0.3933, 0, 0.7275], ["S", "1a", 0.8722, 0, 0.2419], ["S", "1b", 0.4016, 0.5, 0.0423], ["S", "1b", 0.8897, 0.5, 0.5353]], "relaxed_in": "r²SCAN+rVV10", "starting_structure": "a calculated one from the Open Quantum Materials Database"}, "values": {"largest_longitudinal_e_C_per_m2": 0.47, "largest_longitudinal_d_pC_per_N": 10.8, "largest_shear_d_pC_per_N": 14.8, "size_of_hydrostatic_d_pC_per_N": 12.5, "largest_longitudinal_g_mV_m_per_N": 61.8, "largest_thickness_coupling_k2_percent": 2.4, "largest_shear_thickness_coupling_k2_percent": 1.8, "largest_clamped_film_e31f_C_per_m2": 0.28, "largest_harvesting_figure_GPa": 0.39, "e_C_per_m2": {"e11": 0.32, "e12": 0.18, "e13": -0.01, "e15": 0.07, "e24": 0.05, "e26": 0.28, "e31": 0.17, "e32": 0.2, "e33": 0.46, "e35": -0.02}, "d_pC_per_N": {"d11": 10.3, "d12": -1.8, "d13": -2.0, "d15": 3.7, "d24": 1.3, "d26": 6.8, "d31": 1.8, "d32": -0.2, "d33": 9.1, "d35": -1.3}, "elastic_constants_GPa": {"C11": 39.8, "C12": 36.7, "C13": 11.5, "C22": 95.2, "C23": 16.6, "C33": 49.2, "C44": 25.7, "C55": 22.1, "C66": 40.8, "C15": -0.9, "C25": 1.2, "C35": 1.0, "C46": 2.0}}, "ground_state": {"method": "r²SCAN+rVV10", "program": "dft", "energy_above_hull_meV_per_atom": 27, "magnetic_order": "none"}, "notes_on_the_results": {"notes": ["The longitudinal e is largest in size along (x, y, z) = (−0.06, 0.00, 1.00), at +0.47 C/m². Of that, +0.12 comes from the electrons with the atoms held, and +0.35 from the atoms' shifts, to which the vibration at 213 cm⁻¹ (77% S and 16% Sn, by kinetic energy) gives +0.59.", "A plate's most nearly longitudinal thickness vibration has a coupling k² of up to 2.4%, with the plate's normal along (x, y, z) = (−0.10, 0.00, 0.99). Along it, the static permittivity with the cell held is 20.7, and the stiffness against stretching is 49 GPa. A shear thickness vibration's k² is up to 1.8%, with the normal along (x, y, z) = (−0.83, 0.00, 0.56). Its motion is along (x, y, z) = (0.65, 0.00, 0.76), with an e of 0.22 C/m² in size and a stiffness at zero field of 16.3 GPa. The static permittivity along that normal is 18.3.", "In a film that its substrate holds in the plane, the transverse coefficient e₃₁,f, which is the charge on its faces for a stretch in the plane, is up to 0.28 C/m² in size, with the film's normal along (x, y, z) = (0.61, 0.00, 0.79). With that normal, e₃₁,f is +0.28 C/m² for a stretch along (x, y, z) = (0.79, 0.00, −0.61), against +0.08 for one across that. Of the +0.28, +0.09 comes from the electrons with the atoms held, and +0.19 from the atoms' shifts, to which the vibration at 213 cm⁻¹ (77% S and 16% Sn, by kinetic energy) gives +0.56. The harvesting figure e₃₁,f²/ε is up to 0.39 GPa, with the normal along (x, y, z) = (0.62, 0.00, 0.79), where the film's relative permittivity is 21.9.", "In size, the largest longitudinal d is 10.8 pC/N, along (x, y, z) = (0.99, 0.00, 0.15). The largest voltage coefficient g of a plate with electrodes on its faces, which is d over the free crystal's permittivity, both along its normal, is 61.8 mV m/N, along (x, y, z) = (0.99, 0.00, 0.10). The largest shear coefficient of any cut is 14.8 pC/N in size, with the field along (x, y, z) = (−0.81, 0.00, 0.59), and the shear in a plane that contains the field. The hydrostatic coefficient, which is the polarisation that an equal pressure on all sides gives, is 12.5 pC/N in size."]}, "run_times": {"this_property": ["r²SCAN+rVV10 finite-difference Γ-point phonons with their ground state (8 atoms, 120 k-points): 3.9 min on 16 vCPUs (Intel Xeon).", "r²SCAN DFPT permittivity and Born charges with their ground state (8 atoms, 120 k-points, 490-point k-mesh for the density and further k-points of its own for the field's response): 66 s on 16 vCPUs (AMD EPYC).", "r²SCAN+rVV10 single point with Berry-phase polarisation, 5 runs (8 atoms, 216 k-points): 21 to 28 s each on 4 vCPUs (Intel Xeon), summing to 2.1 min.", "r²SCAN+rVV10 single point with Berry-phase polarisation, 4 runs (8 atoms, 216 k-points): 6 to 43 s each on 16 vCPUs, summing to 76 s.", "Together these used 1.8 vCPU-hours."]}}